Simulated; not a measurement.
{"formula": "VN", "space_group": "Fm-3m", "property": "sound speeds, the Debye temperature, and rough estimates of the thermal conductivity", "method": {"name": "Christoffel's equation for sound, starting from the crystal as relaxed in OFR2", "program": "VASP 6.6.1", "run_in": "OFR2", "by_quantity": ["Debye temperature, longitudinal speed of sound, transverse speed of sound: OFR2, from the elastic constants"], "in_general": "The elastic constants, from strained cells in the ground state's own method, give the speeds and the Debye temperature. Cahill's model gives the conductivity of a glass, and Slack's formula a rough one for the crystal, with no scattering calculated and the anharmonicity guessed from Poisson's ratio. In our test on 51 measured crystals, with r²SCAN's elastic constants, Slack's was typically off by a factor of 2.6, either way. The ground state's own program gives the stresses. Our own scripts fit the elastic constants to them, and apply the published formulas."}, "values": {"longitudinal_sound_speed_of_a_polycrystal_in_km/s": 9.43, "shear_sound_speed_of_a_polycrystal_in_km/s": 5.14, "Debye_mean_of_the_sound_speeds_in_km/s": 5.69, "highest_sound_speed_in_any_direction_in_km/s": 10.21, "lowest_sound_speed_in_any_direction_in_km/s": 4.55, "acoustic_impedance_of_a_polycrystal_in_MRayl": 59.5, "Debye_temperature_from_the_elastic_constants_in_K": 828, "least_lattice_thermal_conductivity_at_300_K_by_Cahill's_model_in_W/(m_K)": 1.7, "lattice_thermal_conductivity_at_300_K_by_Slack's_formula_in_W/(m_K)": null}, "structure": {"cell": {"a": 4.09}, "sites": [["V", "4a", 0, 0, 0], ["N", "4b", 0.5, 0.5, 0.5]], "relaxed_in": "OFR2", "starting_structure": "a measured one from the Crystallography Open Database"}, "notes_on_the_results": {"notes": ["Sound, from the elastic constants by VASP's OFR2: in a polycrystal 9.43 km/s lengthwise and 5.14 in shear, from a bulk modulus of 339 GPa, a shear modulus of 166 GPa and a density of 6.31 g/cm³. Its acoustic impedance is 59.5 MRayl.", "The three waves' speeds in km/s are 10.21, 4.55 and 4.55 along a. Over all directions they range from 4.55 to 10.21.", "Debye temperature: 828 K, from a mean speed of 5.69 km/s, which is over the single crystal's directions and weights the slowest waves most.", "Cahill's model gives 1.70 W/(m K) at 300 K for the conductivity that its lattice would have as a glass, which is roughly the least that it could have.", "In OFR2 it is a metal, whose electrons carry and scatter heat, so Slack's estimate is left out."]}, "run_times": {"this_calculation": ["The learned potential PET-OMat, finite-difference Hessian to precondition DFT's relaxation, 2 runs (2 atoms): 1 s each on 4 vCPUs (AMD EPYC).", "VASP, OFR2 relaxation in a fixed cell for the elastic constants, 2 runs (2 atoms, 28×28×28 k-mesh, 1 step): 1.8 to 2.7 min each on 16 vCPUs.", "Together these used 72 vCPU-minutes."]}}